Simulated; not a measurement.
{"formula": "BaSeS2", "space_group": "P-42_1m", "property": "core-level shift in X-ray photoemission", "of": {"line": "S 2p", "reference": "2H-TaS₂, in space group 194"}, "method": {"name": "r²SCAN without spin–orbit coupling, with a core electron taken out of one atom in a supercell of 32 atoms, and the valence electrons relaxed (ΔSCF). Our own script subtracts the reference crystal's result", "program": "VASP 6.6.1, with our DFT code and pydefect 0.10.1 for a charged supercell's images", "known_error": "In our tests on 31 lines of mostly covalent crystals with a gap and no oxygen or halogen, it missed the measured shifts by 0.3 eV on average, usually too high, and by about 0.9 in diamond, AlN and ZnS, while in ionic oxides most shifts were about 1 eV too high."}, "notes": ["The hole leaves the supercell charged. The screening part includes a correction of +0.35 eV for its periodic images, with the electrons' permittivity of 6.1 to 6.4 that our DFT code gives in r²SCAN.", "Counted from the valence band's top, as the known error's measurements of such crystals are too, a shift tells as much of that top as of the atom's charge. Counted from the Fermi level, as most spectra are, the line would lie higher by up to that top's real distance from the conduction band. The top is r²SCAN's, whose error differs between kinds of state, so a small shift between two crystals with unlike tops may be the functional's.", "A positive shift is a higher binding energy than the reference's. The initial-state part is from the level's depth in the ground state, and the screening part is positive where the hole is screened less well than in the reference. Satellites, vibrations and surfaces are left out.", "The level's depth is from the crystal's own cell, and the screening part from two runs of the supercell with the same settings, with the hole and without. There the hole's atom is a species of its own, and the others may have softer PAW files.", "The reference was calculated at its measured structure.", "The remaining notes are on the crystal's structure and ground state.", "The gap in r²SCAN+rVV10 is typically 20 to 30% too narrow, by our tests."], "values": {"binding_energy_from_the_valence_band_top_eV": 161.08, "binding_energy_shift_eV": 0.27, "initial_state_part_eV": -0.22, "screening_part_eV": 0.49, "counted_from": "the valence band's top", "reference_counted_from": "the Fermi level"}, "structure": {"cell": {"a": 7.051, "c": 4.088}, "sites": [["Ba", "2a", 0, 0, 0], ["Se", "2c", 0, 0.5, 0.1783], ["S", "4e", 0.1855, 0.6855, 0.4838]], "relaxed_in": "r²SCAN+rVV10", "starting_structure": "a calculated one from the Open Quantum Materials Database"}, "ground_state": {"method": "r²SCAN+rVV10", "program": "our DFT code", "energy_above_hull_meV_per_atom": 0, "magnetic_order": "none"}, "run_times": {"this_property": ["Our DFT code, r²SCAN DFPT permittivity and Born charges with their ground state (8 atoms, 80 k-points, further k-points of its own for the field's response): 43 s on 4 vCPUs (AMD EPYC).", "pydefect, image-charge correction: 2 s on 4 vCPUs (AMD EPYC).", "Its runs, timed or not, include those on its reference."]}}